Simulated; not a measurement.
{"formula": "Sr2ScAu4Ga3", "space_group": "P-4m2", "property": "plasma frequency and Fermi velocity", "method": {"name": "r²SCAN", "program": "The DFT code and BoltzTraP2 26.3.1", "known_error": "In our tests on 28 metals, its plasma frequencies missed the measured ones by 13% in the median and were mostly too high, most of all in the magnets Fe and FeSn, at 1.7 and 2.6 times the measured."}, "notes": ["BoltzTraP2 interpolated the bands from 243 irreducible k-points. The sums over the Fermi surface are at 300 K, without spin–orbit coupling. The plasma frequency is Drude's, unscreened. All electrons are taken to have one mean free path λ, which isn't calculated. Correlations that make electrons heavier are left out."], "structure": {"cell": {"a": 4.482, "c": 11.006}, "sites": [["Sr", "2g", 0, 0.5, 0.2656], ["Sc", "1a", 0, 0, 0], ["Au", "1c", 0.5, 0.5, 0.5], ["Au", "1d", 0, 0, 0.5], ["Au", "2g", 0, 0.5, 0.8547], ["Ga", "1b", 0.5, 0.5, 0], ["Ga", "2g", 0, 0.5, 0.6229]], "relaxed_in": "r²SCAN", "starting_structure": "a calculated one from the Alexandria database"}, "values": {"plasma_frequency_eV": 3.69, "rms_fermi_velocity_1e5_m_per_s": 5.1, "resistivity_times_mean_free_path_1e-16_ohm_m2": 19.1, "lowest_plasma_frequency_eV": 2.54, "highest_plasma_frequency_eV": 4.15, "resistivity_times_mean_free_path_along_best_axis_1e-16_ohm_m2": 15.1, "resistivity_times_mean_free_path_along_worst_axis_1e-16_ohm_m2": 40.0}, "ground_state": {"method": "r²SCAN", "program": "dft", "energy_above_hull_meV_per_atom": 93, "magnetic_order": "none"}, "notes_on_the_results": {"notes": ["The plasma frequency is 4.15 eV in the ab plane and 2.54 along c, with a root mean square of 3.69. On their own k-mesh, these sums have 0.44 states per eV and atom at the Fermi level.", "The resistivity times λ is 15.1 × 10⁻¹⁶ Ω m² in the ab plane and 40.0 along c, with a harmonic mean of 19.1."]}, "run_times": {"this_property": ["r²SCAN single point with band energies (10 atoms, 196 k-points, bands at 50 k-points): 57 s on 4 vCPUs (Intel Xeon).", "r²SCAN single point with band energies, 4 runs (10 atoms, 196 k-points): from 9 s (bands at 105 k-points) to 64 s (bands at 320 k-points) on 16 vCPUs, summing to 1.8 min.", "BoltzTraP2, band interpolation and Boltzmann transport, 3 runs (10 atoms, 7 bands): from 3 s (50 irreducible k-points) to 4 s (243 irreducible k-points) on 4 vCPUs (Intel Xeon), summing to 11 s.", "Together these used 33 vCPU-minutes."]}}